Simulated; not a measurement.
{"formula": "Ca2Mg2As2O", "space_group": "I4/mmm", "property": "phonon spectrum", "method": {"name": "harmonic phonons by finite displacements in r²SCAN", "program": "The DFT code for the forces and phonopy 4.13 for the interpolation, with our own scripts for the force constants and sums", "known_error": "In our tests of r²SCAN on insulators without moments, the highest optical frequency at Γ, without any longitudinal shift, was typically 1.3% from the measured one (91 crystals) and the entropy at 298 K 1.2% (62), with nine in ten within about 6 and 4%, but one soft polar mode was 30% too low."}, "notes": ["The force constants are from frozen waves at 10 distinct wavevectors, on a superlattice that is at least 11 Å across.", "The LO–TO splitting is from Born charges and ε∞ found by perturbation theory with r²SCAN.", "The optical frequencies at Γ are without the shift of the longitudinal modes.", "The sums over the modes are given whether or not the crystal survives to each temperature, and leave out anharmonicity and thermal expansion.", "An instability between the calculated wavevectors could be missed, as could a weak one to a uniform strain.", "The Debye temperature is that of a Debye spectrum with the same mean frequency, and can lie far from the usual one, which rests on the sound waves.", "The dispersion's lines are in the reciprocal axes of the conventional cell, and run from Γ up to the wave that doubles the primitive cell. A point with * is interpolated, which is least sure for the lowest branches, and can make a real mode imaginary. At ζ = 0 the longitudinal modes have their shift for that direction.", "Wavevectors q are in the reciprocal axes of the conventional cell.", "The remaining notes are on the crystal's structure and ground state.", "The gap in r²SCAN is typically 20 to 30% too narrow, by our tests."], "values": {"has_imaginary_modes": false, "highest_frequency_cm-1": 468, "optical_frequencies_at_gamma_cm-1": [113, 113, 165, 170, 172, 172, 183, 183, 195, 195, 200, 214, 252, 317, 317, 404, 422, 422], "highest_longitudinal_frequency_at_gamma_cm-1": 468, "frequencies_at_zone_boundary_cm-1": {"q = (0, 0, 1)": [61, 61, 92, 92, 110, 136, 176, 176, 184, 184, 194, 194, 194, 200, 247, 256, 318, 318, 422, 422, 459], "q = (1/2, 1/2, 0)": [108, 118, 120, 124, 148, 148, 148, 173, 177, 185, 190, 193, 205, 236, 241, 247, 318, 341, 399, 400, 437], "q = (1/2, 0, 1/2)": [120, 134, 134, 137, 145, 147, 157, 158, 169, 173, 193, 198, 228, 231, 252, 274, 297, 329, 365, 420, 445]}, "dispersion_cm-1": {"(ζ, 0, 0)": {"ζ = 0": [0, 0, 0, 113, 113, 165, 170, 172, 173, 183, 195, 195, 200, 214, 239, 252, 317, 333, 404, 422, 468], "ζ = 1/4*": [67, 83, 114, 125, 130, 155, 163, 174, 177, 180, 186, 197, 211, 219, 247, 266, 300, 348, 369, 420, 457], "ζ = 1/2": [118, 134, 136, 137, 140, 152, 157, 168, 169, 169, 177, 210, 228, 233, 247, 274, 299, 329, 364, 420, 446], "ζ = 3/4*": [91, 100, 109, 109, 142, 147, 154, 177, 182, 183, 184, 197, 197, 242, 246, 256, 301, 337, 387, 419, 445], "ζ = 1": [61, 61, 92, 92, 110, 136, 176, 176, 184, 184, 194, 194, 194, 200, 247, 256, 318, 318, 422, 422, 459]}, "(ζ, ζ, 0)": {"ζ = 0": [0, 0, 0, 113, 113, 165, 170, 172, 173, 183, 195, 195, 200, 214, 239, 252, 317, 333, 404, 422, 468], "ζ = 1/8*": [47, 48, 91, 121, 123, 161, 165, 170, 185, 185, 185, 190, 213, 214, 242, 255, 306, 346, 384, 418, 462], "ζ = 1/4": [87, 89, 135, 144, 150, 158, 160, 161, 175, 179, 180, 189, 204, 228, 259, 279, 280, 343, 373, 409, 448], "ζ = 3/8*": [111, 113, 133, 136, 145, 149, 160, 165, 178, 182, 183, 190, 201, 237, 249, 256, 320, 323, 395, 401, 437], "ζ = 1/2": [108, 118, 120, 124, 148, 148, 148, 173, 177, 185, 190, 193, 205, 236, 241, 247, 318, 341, 399, 400, 437]}, "(0, 0, ζ)": {"ζ = 0": [0, 0, 0, 113, 113, 170, 172, 172, 183, 183, 195, 195, 200, 214, 228, 259, 317, 317, 422, 422, 461], "ζ = 1/4*": [20, 20, 34, 111, 111, 168, 172, 172, 183, 183, 195, 195, 200, 209, 232, 258, 317, 317, 422, 422, 461], "ζ = 1/2": [38, 38, 66, 105, 105, 160, 174, 174, 184, 184, 195, 195, 200, 201, 239, 258, 318, 318, 422, 422, 460], "ζ = 3/4*": [53, 53, 94, 97, 97, 147, 175, 175, 184, 184, 194, 194, 196, 200, 245, 257, 318, 318, 422, 422, 460], "ζ = 1": [61, 61, 92, 92, 110, 136, 176, 176, 184, 184, 194, 194, 194, 200, 247, 256, 318, 318, 422, 422, 459]}}, "density_of_states": {"bin_width_cm-1": 25, "percent_of_modes": [0, 0, 1, 3, 8, 12, 17, 15, 6, 6, 7, 4, 3, 3, 3, 2, 5, 4, 1]}, "mean_frequency_cm-1": 221, "mean_frequency_by_element_cm-1": {"Ca": 185, "Mg": 257, "As": 148, "O": 367}, "debye_temperature_of_the_mean_frequency_K": 424, "widest_gap_cm-1": 0, "zero_point_energy_meV_per_atom": 41.1, "vibrational_free_energy_meV_per_atom": {"50 K": 41, "100 K": 39, "200 K": 25, "298 K": 2, "600 K": -112, "1000 K": -321}, "vibrational_entropy_J_per_K_mol_atoms": {"50 K": 1.5, "100 K": 7.2, "200 K": 18.6, "298 K": 27.1, "600 K": 43.6, "1000 K": 56.1}, "isochoric_heat_capacity_J_per_K_mol_atoms": {"50 K": 4.2, "100 K": 12.5, "200 K": 20.0, "298 K": 22.4, "600 K": 24.3, "1000 K": 24.7}, "isochoric_specific_heat_at_298_K_J_per_g_K": 0.533, "mean_on_site_force_constant_N_per_m": {"Ca": 88, "Mg": 106, "As": 104, "O": 133}, "rms_displacement_along_one_axis_at_298_K_Å": {"Ca": 0.087, "Mg": 0.091, "As": 0.078, "O": 0.08}, "rms_displacement_along_one_axis_at_0_K_Å": {"Ca": 0.05, "Mg": 0.056, "As": 0.041, "O": 0.056}, "rms_displacement_by_axis_at_298_K_Å": {"Ca": {"c": 0.084, "perpendicular to c": 0.089}, "Mg": {"c": 0.099, "perpendicular to c": 0.086}, "As": {"c": 0.081, "perpendicular to c": 0.077}, "O": {"c": 0.087, "perpendicular to c": 0.075}}}, "structure": {"cell": {"a": 4.208, "c": 14.993}, "sites": [["Ca", "4e", 0, 0, 0.1655], ["Mg", "4c", 0, 0.5, 0], ["As", "4e", 0, 0, 0.3698], ["O", "2a", 0, 0, 0]], "relaxed_in": "r²SCAN", "starting_structure": "a calculated one, made by putting other elements into a structure from the Materials Project or the Crystallography Open Database and relaxing it with the learned potential PET-OMat"}, "ground_state": {"method": "r²SCAN", "program": "dft", "energy_above_hull_meV_per_atom": 12, "magnetic_order": "none"}, "notes_on_the_results": {"notes": ["The zone's boundary is listed only where a wave doubles the cell. The softest mode there has 54% of its kinetic energy on As, 22% on Mg and 19% on Ca, and moves the atoms mostly perpendicular to c. Mg moves furthest.", "The spectrum has no gap wider than 6 cm⁻¹."]}, "run_times": {"this_property": ["r²SCAN single point, 9 runs (7 atoms, 256 k-points): 12 to 32 s each on 4 vCPUs (AMD EPYC), summing to 4.0 min.", "r²SCAN single point, 40 runs: from 13 s (14 atoms, 128 k-points) to 43 s (28 atoms, 64 k-points) on 16 vCPUs (AMD EPYC), summing to 17 min.", "r²SCAN DFPT permittivity and Born charges with their ground state (7 atoms, 243 k-points, 576-point k-mesh for the density and further k-points of its own for the field's response): 32 s on 16 vCPUs (AMD EPYC).", "phonopy, phonon spectrum and thermal properties from given force constants (7 atoms): 2 s on 4 vCPUs (Intel Xeon).", "phonopy, phonon density of states from given force constants (7 atoms): 2 s on 4 vCPUs (Intel Xeon).", "phonopy, phonon dispersion from given force constants (7 atoms): 1 s on 4 vCPUs (Intel Xeon).", "Together these used 5.0 vCPU-hours."]}}